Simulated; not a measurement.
{"formula": "Cs8O3Br2", "space_group": "C2/m", "property": "refractive index and optical absorption", "method": {"name": "r²SCAN+rVV10 by independent particles, moved to HSE06's gap, without excitons, local fields, phonons or spin–orbit coupling", "program": "dft", "known_error": "In our tests on 54 crystals with direct gaps over 1.2 eV, it missed the refractive index measured below the gap by 3% on average, while Abbe numbers were about a quarter too high, and absorption near the edge was often only half the measured."}, "notes": ["The onsets share the error of HSE06's gap. In our tests on 150 semiconductors to which it gave 1 to 4 eV, HSE06 missed the measured gap by 0.3 eV on average, and was up to about 1 eV too narrow in ionic ones.", "The remaining notes are on the crystal's structure and ground state.", "The gap in r²SCAN+rVV10 is typically 20 to 30% too narrow, by our tests."], "values": {"refractive_index_at_long_wavelengths": 1.75, "electronic_permittivity": 3.05, "refractive_index_at_589_nm": 1.82, "refractive_index_at_589_nm_by_polarisation": {"at 39° from c": 1.79, "at 22° from a": 1.83, "along b": 1.84}, "birefringence_at_long_wavelengths": 0.038, "birefringence_at_589_nm": 0.052, "abbe_number": null, "onset_of_direct_absorption_at_1_per_μm_eV": 2.68, "onset_above_band_gap_eV": 0.51, "onset_of_direct_absorption_at_10_per_μm_eV": 3.7, "direct_absorption_at_589_nm_per_μm": 0, "efficiency_of_an_ideal_solar_cell_0.5_μm_thick_by_direct_absorption_percent": 8.1}, "structure": {"cell": {"a": 16.802, "b": 8.494, "c": 7.585, "beta": 106.71}, "sites": [["Cs", "4i", 0.0965, 0, 0.3973], ["Cs", "4i", 0.3854, 0, 0.5006], ["Cs", "8j", 0.0923, 0.2255, 0.8804], ["O", "2a", 0, 0, 0], ["O", "4h", 0, 0.26, 0.5], ["Br", "4i", 0.268, 0, 0.8285]], "relaxed_in": "r²SCAN+rVV10", "starting_structure": "a calculated one from the Alexandria database"}, "ground_state": {"method": "r²SCAN+rVV10", "program": "dft", "energy_above_hull_meV_per_atom": 59, "magnetic_order": "none"}, "notes_on_the_results": {"notes": ["Every transition is moved up by 0.88 eV, which makes the least direct gap 2.21 eV, as in HSE06. The band gap in HSE06 is 2.17 eV, and without phonons nothing is absorbed between the two.", "The transition across r²SCAN+rVV10's least direct gap, at Γ, is weak: its Kane energy 2|p|²/m is 0.01 eV, as a mean over polarisations. No transition at that point up to 3.0 eV higher has a mean Kane energy of 1 eV.", "Direct absorption that is under 1 per μm, but can still matter in a thick piece, begins at the least direct gap of 2.21 eV.", "Some polarisation reaches 1 per μm at 2.59 eV, and at 2.84 eV all of them do, a spread of 0.25 eV. The first polarisation lies along b and the last at 34° from a, 90° apart.", "Up to 9 eV, the mean ε₂, smoothed by 0.1 eV, has peaks of 1.4 at 3.9 eV, 1.7 at 4.7 eV, 1.7 at 6.9 eV and 2.4 at 7.5 eV.", "The mean index rises by 0.0905 from 656 to 486 nm, for an Abbe number of 9.1, which doesn't count, since the crystal absorbs at or near those wavelengths.", "Sunlight (AM1.5G) offers 11.1 mA/cm² above the band gap of 2.17 eV, of which a film 500 nm thick on a mirror, with no reflection at its front, absorbs 4.8. With only the radiative loss of a perfect absorber with that gap, a film's efficiency would be 8.1%."]}, "run_times": {"this_property": ["HSE06 single point with band energies (13 atoms, 32 k-points, bands at 3 k-points): 54 s on 32 vCPUs (Intel Xeon).", "r²SCAN+rVV10 single point with independent-particle optics (13 atoms, 48 k-points, 24-point k-mesh for the optics, 139 bands, k·p interpolation between the k-points): 2.9 min on 4 vCPUs (Intel Xeon).", "r²SCAN+rVV10 single point with independent-particle optics (13 atoms, 48 k-points, 1 k-point for the optics, 24 empty bands): 1.9 min on 4 vCPUs (Intel Xeon).", "Together these used 48 vCPU-minutes."]}}